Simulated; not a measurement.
{"formula": "Mg7TiH16", "space_group": "Fm-3m", "property": "electric field gradients and quadrupole couplings", "method": {"name": "r²SCAN", "program": "dft", "known_error": "In our tests on 74 crystals, none a known magnet or with a U, 83 quadrupole couplings lay typically 10% from the measured ones, but small ones can be far off, and in four salts with nearly degenerate d orbitals Fe's Mössbauer splittings were mostly 1.6 to 3 times too large."}, "notes": ["The gradients are for atoms at rest. Vzz is the tensor's principal value of largest size. A coupling is the size of eQVzz/h, for the isotope's tabulated quadrupole moment Q (Stone, IAEA, INDC(NDS)-0833, 2021). A site's number counts its element's sites in the structure's order.", "The gradients are those of the magnetic state, whose order, uneven filling of the orbitals or slight distortion can give a site a gradient or an asymmetry that the structure's symmetry forbids. Where it makes a site's atoms differ, the largest is given. An NQR line leaves out the hyperfine field of that order, which would split it.", "Our tests had no ²H.", "The remaining notes are on the crystal's structure and ground state.", "r²SCAN can give a metal moments that are too large, or that the real one lacks, and can choose the wrong order."], "caution": "Some of these results are doubtful; see the notes after them.", "structure": {"cell": {"a": 9.353}, "sites": [["Mg", "4a", 0, 0, 0], ["Mg", "24d", 0, 0.25, 0.25], ["Ti", "4b", 0.5, 0.5, 0.5], ["H", "32f", 0.1267, 0.1267, 0.1267], ["H", "32f", 0.3793, 0.3793, 0.3793]], "relaxed_in": "r²SCAN", "starting_structure": "a calculated one from the Materials Project"}, "values": {"sites": {"Mg1": {"Vzz_1e21_V_per_m2": 0.0}, "Mg2": {"Vzz_1e21_V_per_m2": 0.22, "asymmetry": 0.74, "Vzz_axis": "along ⟨100⟩", "isotope": "25Mg", "quadrupole_coupling_size_MHz": 1.08, "highest_NQR_line_MHz": 0.298}, "Ti": {"Vzz_1e21_V_per_m2": 0.33, "asymmetry": 0.0, "isotope": "49Ti", "quadrupole_coupling_size_MHz": 1.99, "highest_NQR_line_MHz": 0.427}, "H1": {"Vzz_1e21_V_per_m2": -0.02}, "H2": {"Vzz_1e21_V_per_m2": 0.23, "asymmetry": 0.05, "isotope": "2H", "quadrupole_coupling_size_MHz": 0.016, "highest_NQR_line_MHz": 0.012}}}, "ground_state": {"method": "r²SCAN", "program": "dft", "energy_above_hull_meV_per_atom": 82, "magnetic_order": "antiferromagnetic"}, "notes_on_the_results": {"notes": ["At Ti, H1 and H2, a coarser mesh of k-points may change the gradient by up to a quarter, or by 0.04 × 10²¹ V/m² where it is small.", "At H1 the asymmetry comes out as 0.14, and 2H's coupling and highest NQR line as 0.0017 and 0.0013 MHz. Only Vzz is given as a value, and it shows only that the gradient is near zero, since in a metal so small a one may be mostly the k-mesh's noise."]}, "run_times": {"this_property": ["r²SCAN single point with electric field gradients, 2 runs (48 atoms, spin-polarised): 27 s (150 k-points) and 50 s (256 k-points) on 16 vCPUs (AMD EPYC)."]}}